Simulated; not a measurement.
{"formula": "Nb2CoRh", "space_group": "P4/mmm", "property": "magnetic ground state among collinear orders", "method": {"name": "r²SCAN", "program": "dft", "known_error": "On metals of V to Ni other than oxides and halides in our tests, it told rightly whether a magnet has a net moment or is an antiferromagnet in 82 of 96, made strong magnets' net moments 14% too large on average, and gave moments to 13 of 22 that have no magnetic order. Its competing phases and elements may have used any of our builds. Put on one zero, their energies agreed within 0.13 meV per atom in nine of ten, but about one magnetic run in fifty ended in another state."}, "notes": ["The moments are spins alone, and a site's is that within a sphere whose radius is about 0.4 of its atom's shortest bond.", "r²SCAN puts the magnetic metals Cr, Fe and Co too low in energy beside many of their compounds, so one that has been made can seem unstable, most of all where that element is among its competing phases.", "Plain r²SCAN's moments in the antiferromagnetic metals that we tested were about right where the measured ones are large, but 1 to 2 μB too high where those are about 2 μB or less. Plain r²SCAN also gives moments, small or large, to many metals that have no magnetic order."], "caution": "Some of these results are doubtful; see the notes after them.", "values": {"magnetic_order": "antiferromagnetic", "kind_of_order_is_decided_in_this_method": true, "net_moment_μB_per_formula_unit": 0.0, "site_moments_μB": {"Co": [1.44, -1.44], "Rh": [0.13, -0.13]}, "list_of_orders": [{"order": "the ground state's order (spins opposed in all of the Co–Co pairs at 3.68 Å and none at 4.06 Å)", "energy_meV_per_magnetic_atom": -95}, {"order": "spins opposed in all of the Co–Co pairs at 3.68 Å and half at 4.06 Å", "energy_meV_per_magnetic_atom": -60}, {"order": "spins opposed in half of the Co–Co pairs at 3.68 Å and none at 4.06 Å", "energy_meV_per_magnetic_atom": -41}, {"order": "spins opposed in all of the Co–Co pairs at 3.68 Å and all at 4.06 Å", "energy_meV_per_magnetic_atom": -39}, {"order": "parallel spins", "energy_meV_per_magnetic_atom": 0}]}, "structure": {"cell": {"a": 4.026, "c": 3.713}, "sites": [["Nb", "2e", 0, 0.5, 0.5], ["Co", "1a", 0, 0, 0], ["Rh", "1c", 0.5, 0.5, 0]], "relaxed_in": "r²SCAN", "starting_structure": "a calculated one from the Alexandria database"}, "ground_state": {"method": "r²SCAN", "program": "dft", "energy_above_hull_meV_per_atom": 70}, "notes_on_the_results": {"notes": ["By their coarse meshes of k-points, the list's energies can be several meV off.", "Spins are opposed in all of the Co–Co pairs at 3.71 Å and in none at 4.03 Å. The spins form alternating (001) layers, 3.7 Å apart.", "This is the lowest state found from ten collinear starts. The list's distances and energies, per Co, are from rougher runs with fewer k-points, on the structure relaxed from parallel spins. With the two compared states relaxed and with the full k-points, this state lies 98 meV per Co below parallel spins. The list leaves out further states, from −24 up."]}}